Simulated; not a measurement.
{"material": "amorphous SiO₂/largely crystalline HfO₂ with an oxide layer of C, at 10.9×10¹⁴ cations/cm²", "family": "thinner and thicker dipole layers between amorphous silica and largely crystalline hafnia", "design": {"dopant": "C", "codopant": null, "share": 50, "cations": 12}, "added_cations_1e14_per_cm2": {"C": 10.88}, "method": "Learned potentials made this structure. NEP89 quenched the two films, and PET-MAD relaxed them, and then, with every mass set to 25 u, melted the middle of the stack at 5000 K, held it at 3200 K for 4.5 ps, cooled it to 1400 K in 9 ps and then to 100 K, and relaxed it. r²SCAN at 500 eV (PAW, Γ point, dipole correction) then relaxed it for up to 12 steps, towards 0.12 eV/Å. Atoms tagged 0 stayed where the potentials put them, and those tagged 2 moved as one body. The undoped stacks' and crystalline oxides' values were calculated beforehand in the DFT code, with the same PAW files. A threshold shift is the vacuum step of a blank, which is the same stack with a layer of HfO₂, less this stack's. In trials with C alone, at eight cations a cell, no chain of bonds joined the silica to the hafnia in 12 of 16 cells. The shift of such a cell is that of two separate faces with the oxide between them, and not of a bonded gate stack. About half of the carbon was free CO₂. The blank's layer has as many cations as this one. What HSE06 adds to the blank is taken from a blank with eight. No cell was tested for whether bonds still join the silica to the hafnia.", "check_against_measurements": "At this dose the method failed its check. With La, Al and Y, mean shifts from the blank were 0.37 V off, where predicting no shift gives 0.29, though the three came out in the measured order. From the stack with no layer, which wasn't the check's zero, they were 0.20 V off. The measured values were interpolated or scaled from other doses, and the other elements and quantities are unchecked at this one. No measured shift was compared for C.", "limits": "There is no silicon channel, gate metal or fixed charge, and the layer was put at the interface by hand. The potentials have no explicit long-range electrostatics. PET-MAD's energies favour large dipoles more than r²SCAN's do, so it probably exaggerates differences between layers. The slab's free faces can set its gap. The melt's height is fixed by an assumed volume for each oxide, which the added thickness mostly repeats.", "note": "This is one small glass. Its step scatters from glass to glass by 0.6 to 1.2 V, depending on the layer, so only the mean of many is a prediction. A state's shares are as the DFT code divides it among the atoms, and another division would give other shares.", "zero_of_the_shifts": "The blank only adds HfO₂ to HfO₂, which should shift nothing, yet its vacuum step lies 0.41 ± 0.05 V from that of the stack with no layer, for an unknown cause. So the zero of these shifts is unsure by about that much, and those from the blank were mostly more negative than the measured ones.", "r2SCAN": {"vacuum_step_hafnia_less_silica_eV": -0.415, "slab_gap_eV": 3.973, "highest_filled_state_shares": {"Si": 0.0, "O": 0.96, "Hf": 0.04, "C": 0.0}, "lowest_empty_state_shares": {"Si": 0.26, "O": 0.69, "Hf": 0.0, "C": 0.05}, "threshold_shift_V": -1.73, "largest_force_left_eV_per_angstrom": 1.466, "dopants": {"C": {"effective_coordination_number": 2.12, "oxygen_bond_angstrom": 1.181, "share_of_its_oxygens_on_Si": 0.0, "share_of_its_oxygens_on_Hf": 0.23}}, "Si_O_Si_bridges": 48, "oxygens_on_one_Si": 0, "O_O_bonds": 0}, "structure_from_the_learned_potentials": {"cell_angstrom": [10.5, 10.5, 32.0], "elements": "Si O O Si O O Si O O O O O O O O O O O Si Si O Si O O O O Si Si O O Si O O Si Si O Si O Si Si O O O O Si Si O O O O O O O Si Si O O O Si Si Si O O Si O O O Si O O O Si O Hf Hf O Hf O O O Hf O O Hf O O O O O O Hf Hf Hf O O O O Hf O Hf Hf O O Hf Hf O O Hf O Hf Hf O Hf O Hf O Hf O O O O O Hf O O Hf O O O Hf O O O O O O O O O O O Hf O Hf C O C O O O C C O C O O C O O O O C C C O O O O C O O O C O O O C O O O", "tags": "110110010111001001101111011001000100010100000111100100100011011010001010111222122112212221121211222211121221122221121111221122121121211221221112111111111111111111111111111111111111", "positions_angstrom": [[4.051, 10.056, 11.362], [3.696, 6.794, 9.641], [6.627, 9.704, 5.315], [8.916, 1.659, 12.005], [8.201, 5.698, 11.967], [6.718, 4.893, 7.509], [4.509, 2.993, 8.222], [5.91, 2.848, 8.992], [7.6, 8.615, 7.607], [1.013, 10.118, 10.012], [5.475, 6.243, 11.568], [6.92, 9.855, 10.052], [5.556, 5.339, 5.172], [1.045, 4.351, 5.833], [2.673, 0.31, 11.851], [8.348, 3.036, 8.172], [1.243, 9.675, 5.446], [7.149, 4.709, 10.098], [1.313, 6.137, 11.117], [0.204, 8.68, 6.222], [4.169, 8.508, 11.846], [6.935, 0.454, 11.255], [5.369, 0.455, 11.747], [0.861, 7.452, 10.231], [4.457, 6.346, 7.291], [7.875, 1.721, 10.702], [4.051, 6.993, 11.223], [7.862, 9.688, 6.392], [9.864, 2.401, 6.135], [1.61, 4.923, 10.076], [4.021, 10.445, 8.332], [7.293, 3.114, 5.724], [2.915, 6.08, 5.199], [0.84, 3.536, 9.736], [3.371, 5.82, 8.354], [4.822, 3.277, 6.643], [7.117, 3.914, 8.753], [7.417, 8.071, 13.424], [1.555, 5.878, 6.088], [6.974, 6.061, 10.937], [3.652, 4.265, 8.772], [3.831, 10.454, 5.211], [1.917, 5.953, 7.669], [3.85, 1.557, 8.421], [6.113, 4.17, 6.17], [1.278, 0.788, 11.096], [7.184, 7.275, 9.897], [0.207, 5.504, 12.156], [4.034, 9.826, 9.772], [1.891, 1.73, 6.064], [5.171, 9.845, 7.35], [1.523, 2.272, 10.495], [8.015, 0.734, 6.88], [0.844, 2.901, 6.569], [9.397, 4.578, 11.766], [9.223, 9.119, 5.714], [2.683, 10.059, 7.496], [0.941, 3.118, 8.182], [0.283, 8.786, 9.453], [7.712, 8.664, 9.265], [2.395, 0.167, 6.009], [2.7, 6.4, 11.947], [4.554, 3.576, 19.157], [8.362, 2.306, 6.701], [9.836, 3.886, 10.322], [4.749, 7.971, 5.292], [0.517, 7.113, 5.831], [4.431, 6.442, 5.677], [9.218, 8.848, 9.806], [0.293, 8.938, 7.829], [10.395, 0.977, 11.953], [5.069, 9.499, 5.751], [7.672, 0.029, 22.525], [6.544, 1.962, 22.635], [9.333, 0.35, 21.443], [3.743, 9.083, 25.009], [4.86, 7.335, 25.298], [6.226, 0.332, 26.77], [2.482, 3.853, 23.074], [3.742, 5.588, 25.009], [4.858, 0.334, 25.295], [0.021, 7.296, 23.217], [10.232, 5.537, 21.113], [7.524, 9.077, 26.398], [3.743, 2.086, 25.007], [7.51, 7.301, 22.425], [8.994, 5.581, 25.009], [6.27, 2.078, 24.811], [8.668, 0.328, 26.82], [8.092, 9.104, 15.388], [1.232, 8.926, 22.614], [2.275, 9.082, 26.402], [3.909, 7.416, 21.261], [3.419, 3.836, 26.821], [2.433, 7.129, 22.581], [10.391, 2.49, 17.951], [8.668, 3.826, 26.819], [4.858, 3.836, 25.295], [8.673, 7.33, 26.826], [7.52, 2.077, 26.396], [1.728, 2.237, 19.338], [6.558, 7.527, 17.292], [2.702, 9.055, 21.087], [2.273, 2.084, 26.397], [6.426, 5.707, 22.756], [0.977, 3.834, 26.771], [8.995, 9.077, 25.009], [3.834, 0.25, 21.397], [5.012, 7.366, 23.129], [10.112, 7.329, 25.301], [10.108, 3.829, 25.296], [1.024, 9.072, 24.818], [7.523, 5.578, 26.398], [10.332, 0.588, 23.13], [6.443, 8.939, 22.74], [3.424, 7.336, 26.828], [1.344, 2.126, 22.779], [9.053, 1.448, 15.255], [2.659, 2.256, 21.104], [2.377, 0.343, 22.798], [6.271, 9.076, 24.814], [6.231, 7.33, 26.772], [3.979, 3.775, 21.697], [4.985, 5.538, 21.282], [6.227, 3.832, 26.77], [2.272, 5.584, 26.401], [10.4, 9.25, 21.213], [1.02, 2.078, 24.813], [10.38, 3.755, 23.049], [9.168, 3.657, 21.371], [6.271, 5.579, 24.813], [6.798, 6.936, 19.521], [1.021, 5.578, 24.816], [0.157, 2.104, 20.851], [7.604, 4.079, 22.49], [3.419, 0.335, 26.82], [8.992, 2.077, 25.006], [5.199, 9.069, 21.107], [0.981, 7.329, 26.777], [0.977, 0.334, 26.771], [5.158, 0.315, 23.102], [1.091, 5.627, 22.738], [5.238, 3.744, 23.213], [10.109, 0.328, 25.296], [7.758, 8.594, 14.398], [1.614, 2.904, 14.032], [3.314, 1.544, 16.6], [6.757, 1.755, 15.128], [8.113, 2.759, 17.64], [0.86, 8.535, 13.305], [7.9, 1.584, 15.159], [4.428, 3.764, 13.489], [9.062, 3.193, 12.626], [9.752, 5.7, 19.834], [4.54, 3.442, 12.385], [8.841, 10.308, 19.15], [9.244, 2.66, 17.784], [2.582, 2.304, 17.123], [1.733, 0.316, 19.0], [7.9, 0.479, 12.648], [4.045, 0.832, 16.086], [6.69, 7.229, 18.4], [1.136, 3.689, 14.74], [5.185, 4.104, 18.326], [0.667, 4.45, 15.48], [9.03, 4.609, 19.555], [2.552, 8.836, 14.866], [1.987, 4.473, 18.845], [2.421, 5.341, 19.66], [2.339, 5.004, 20.949], [9.962, 6.643, 19.137], [4.314, 4.079, 14.606], [9.484, 9.737, 18.343], [3.171, 0.706, 19.246], [5.13, 2.046, 21.253], [10.108, 9.239, 17.528], [1.713, 8.68, 14.078], [5.803, 4.611, 17.502], [8.037, 2.01, 21.118], [3.011, 6.438, 19.424]]}, "structure_after_r2SCAN": {"cell_angstrom": [10.5, 10.5, 32.0], "elements": "Si O O Si O O Si O O O O O O O O O O O Si Si O Si O O O O Si Si O O Si O O Si Si O Si O Si Si O O O O Si Si O O O O O O O Si Si O O O Si Si Si O O Si O O O Si O O O Si O Hf Hf O Hf O O O Hf O O Hf O O O O O O Hf Hf Hf O O O O Hf O Hf Hf O O Hf Hf O O Hf O Hf Hf O Hf O Hf O Hf O O O O O Hf O O Hf O O O Hf O O O O O O O O O O O Hf O Hf C O C O O O C C O C O O C O O O O C C C O O O O C O O O C O O O C O O O", "tags": "110110010111001001101111011001000100010100000111100100100011011010001010111222122112212221121211222211121221122221121111221122121121211221221112111111111111111111111111111111111111", "positions_angstrom": [[4.036, 10.058, 11.355], [3.687, 6.792, 9.642], [6.627, 9.704, 5.315], [8.891, 1.692, 12.001], [8.185, 5.725, 11.954], [6.718, 4.893, 7.509], [4.509, 2.993, 8.222], [5.908, 2.856, 8.996], [7.6, 8.615, 7.607], [0.959, 10.126, 10.013], [5.447, 6.22, 11.566], [6.934, 9.89, 10.027], [5.556, 5.339, 5.172], [1.045, 4.351, 5.833], [2.645, 0.297, 11.833], [8.348, 3.036, 8.172], [1.243, 9.675, 5.446], [7.157, 4.73, 10.084], [1.304, 6.144, 11.11], [0.204, 8.68, 6.222], [4.161, 8.509, 11.832], [6.921, 0.484, 11.233], [5.353, 0.468, 11.711], [0.867, 7.453, 10.216], [4.457, 6.346, 7.291], [7.86, 1.758, 10.685], [4.036, 6.99, 11.229], [7.862, 9.688, 6.392], [9.864, 2.401, 6.135], [1.607, 4.924, 10.077], [4.021, 10.445, 8.332], [7.293, 3.114, 5.724], [2.915, 6.08, 5.199], [0.836, 3.54, 9.736], [3.371, 5.82, 8.354], [4.822, 3.277, 6.643], [7.117, 3.914, 8.753], [7.128, 8.243, 13.148], [1.555, 5.878, 6.088], [6.946, 6.073, 10.936], [3.652, 4.265, 8.772], [3.831, 10.454, 5.211], [1.917, 5.953, 7.669], [3.85, 1.557, 8.421], [6.113, 4.17, 6.17], [1.252, 0.793, 11.093], [7.117, 7.297, 9.901], [0.188, 5.523, 12.138], [4.016, 9.82, 9.765], [1.891, 1.73, 6.064], [5.171, 9.845, 7.35], [1.515, 2.272, 10.488], [8.015, 0.734, 6.88], [0.844, 2.901, 6.569], [9.38, 4.603, 11.756], [9.223, 9.119, 5.714], [2.683, 10.059, 7.496], [0.941, 3.118, 8.182], [0.266, 8.778, 9.451], [7.692, 8.663, 9.265], [2.395, 0.167, 6.009], [2.679, 6.413, 11.947], [4.871, 3.842, 19.32], [8.362, 2.306, 6.701], [9.831, 3.897, 10.317], [4.749, 7.971, 5.292], [0.517, 7.113, 5.831], [4.431, 6.442, 5.677], [9.201, 8.791, 9.803], [0.293, 8.938, 7.829], [10.37, 1.013, 11.946], [5.069, 9.499, 5.751], [7.768, 0.158, 22.665], [6.64, 2.043, 22.94], [9.565, 0.548, 21.564], [3.866, 9.227, 25.362], [4.983, 7.478, 25.651], [6.348, 0.476, 27.124], [2.566, 4.019, 23.419], [3.864, 5.732, 25.363], [4.981, 0.477, 25.648], [0.118, 7.397, 23.604], [10.358, 5.641, 21.42], [7.647, 9.221, 26.752], [3.866, 2.23, 25.361], [7.529, 7.43, 22.66], [9.116, 5.724, 25.363], [6.392, 2.222, 25.165], [8.791, 0.471, 27.174], [8.178, 9.175, 15.001], [1.291, 9.082, 22.949], [2.398, 9.226, 26.756], [3.95, 7.547, 21.59], [3.542, 3.979, 27.175], [2.523, 7.28, 22.954], [10.244, 3.078, 18.352], [8.791, 3.97, 27.173], [4.981, 3.98, 25.649], [8.796, 7.473, 27.18], [7.643, 2.221, 26.75], [1.612, 2.028, 19.72], [6.514, 8.122, 17.215], [2.71, 9.16, 21.386], [2.396, 2.228, 26.751], [6.479, 5.848, 23.094], [1.1, 3.978, 27.125], [9.118, 9.221, 25.362], [3.832, 0.404, 21.554], [5.099, 7.488, 23.499], [10.235, 7.473, 25.654], [10.231, 3.973, 25.65], [1.147, 9.216, 25.172], [7.646, 5.722, 26.752], [10.433, 0.734, 23.441], [6.512, 9.121, 23.042], [3.547, 7.48, 27.182], [1.434, 2.278, 23.132], [8.761, 1.667, 15.382], [2.705, 2.38, 21.45], [2.465, 0.479, 23.077], [6.394, 9.219, 25.168], [6.354, 7.473, 27.125], [4.038, 3.89, 22.008], [5.076, 5.669, 21.616], [6.35, 3.976, 27.123], [2.395, 5.728, 26.755], [10.35, 9.269, 21.713], [1.142, 2.221, 25.167], [10.45, 3.99, 23.504], [9.179, 3.884, 21.851], [6.394, 5.723, 25.167], [6.284, 7.371, 19.409], [1.144, 5.722, 25.169], [0.224, 2.512, 21.422], [7.662, 4.152, 23.068], [3.542, 0.479, 27.174], [9.115, 2.22, 25.359], [5.223, 9.208, 21.449], [1.104, 7.472, 27.13], [1.1, 0.478, 27.124], [5.304, 0.456, 23.487], [1.21, 5.772, 23.071], [5.254, 3.888, 23.565], [10.232, 0.472, 25.65], [7.662, 8.711, 14.074], [1.236, 2.744, 14.32], [3.032, 1.324, 17.06], [6.46, 1.862, 15.146], [7.958, 3.047, 17.906], [0.633, 8.588, 13.162], [7.608, 1.758, 15.263], [4.108, 3.613, 13.896], [9.034, 3.226, 12.615], [9.618, 5.918, 20.274], [4.27, 3.339, 12.779], [8.285, 9.911, 19.716], [9.088, 3.066, 18.142], [2.198, 2.059, 17.44], [0.298, 0.645, 19.703], [7.872, 0.513, 12.624], [3.821, 0.634, 16.604], [6.397, 7.745, 18.31], [0.614, 3.552, 14.883], [5.286, 4.496, 18.448], [-0.004, 4.359, 15.442], [8.709, 4.968, 20.15], [2.302, 8.965, 14.734], [2.142, 4.577, 19.181], [2.548, 5.46, 19.966], [2.448, 5.184, 21.283], [9.882, 6.892, 19.635], [3.941, 3.892, 15.011], [9.015, 9.59, 18.84], [3.163, 0.819, 19.672], [5.228, 2.184, 21.577], [9.643, 9.246, 17.942], [1.468, 8.773, 13.953], [5.7, 5.117, 17.562], [8.135, 2.223, 21.437], [3.144, 6.563, 19.719]]}, "run_times": ["melt and quench of 2 cells with the learned potential PET-MAD, 64 runs (180 atoms): 2,877 to 6,051 s each on 4 vCPUs (AMD EPYC, Intel Xeon).", "r²SCAN relaxation, 117 runs (180 atoms): 285 to 1,718 s each on 16 vCPUs (AMD EPYC, Intel Xeon).", "HSE06 single point, 3 runs (180 atoms): 545 to 676 s each on 16 vCPUs (AMD EPYC).", "r²SCAN relaxation, 4 runs (180 atoms): 902 to 1,943 s each on 16 vCPUs (AMD EPYC, Intel Xeon)."]}